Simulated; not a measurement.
{"formula": "Mg5Pd4Cu", "space_group": "P4/mmm", "property": "optical response and colour of a metal", "method": {"name": "r²SCAN", "program": "dft", "known_error": "In our tests on 21 metals, its reflectance near 633 nm missed the measured one by 4 percentage points in the median, but by 19 to 28 in copper, TiN and AuAl₂, and in an earlier test by 38 in VN."}, "notes": ["The spectrum is that of independent particles, without local fields or spin–orbit coupling. The free electrons' damping isn't calculated, but taken as 0.1 eV. The transitions between bands are smeared by 0.1 eV, and their lifetimes, which would smooth peaks and dips, are left out.", "A reflectance is a flat surface's at normal incidence, and the colour is that of its mirror reflection in daylight. They and ε are means over polarisations. The film is free-standing and has that mean ε, and the sunlight is AM1.5G. The sphere is far smaller than the wavelength, and a value for a range is a mean over photon energy.", "The lowest plasmon is taken as the first energy at which ε₁ rises through zero with an ε₂ under 2, or under 5 if that zero is sharp. The strongest peak of energy loss can lie far higher. Over 8 eV ε₁ often grazes zero, so the plasmon can be many eV wide, and another zero could have counted. Its energy hasn't been tested against measurement."], "structure": {"cell": {"a": 3.124, "c": 15.994}, "sites": [["Mg", "1a", 0, 0, 0], ["Mg", "2g", 0, 0, 0.2008], ["Mg", "2g", 0, 0, 0.4013], ["Pd", "2h", 0.5, 0.5, 0.0999], ["Pd", "2h", 0.5, 0.5, 0.3009], ["Cu", "1d", 0.5, 0.5, 0.5]], "relaxed_in": "r²SCAN", "starting_structure": "a calculated one from the Alexandria database"}, "values": {"unscreened_plasma_energy_of_free_electrons_eV": 6.81, "least_unscreened_plasma_energy_over_polarisations_eV": 6.52, "polarisation_of_plasmon_and_onset": "none, as they are those of the mean ε", "lowest_plasmon_eV": 12.21, "interband_onset_eV": null, "reflectance_percent": {"450 nm": 56, "550 nm": 68, "633 nm": 75, "650 nm": 76}, "permittivity_at_633_nm": {"ε1": -11, "ε2": 7.7}, "interband_ε2": {"0.5 eV": 95, "0.75 eV": 34, "1 eV": 15, "1.25 eV": 9.6, "1.5 eV": 7.9, "2 eV": 7.2, "3 eV": 6.4, "5 eV": 3.8}, "plasmonic_quality_−ε1/ε2_at_633_nm": 1.5, "colour_CIELAB": {"L*": 86, "a*": 2, "b*": 10, "C*": 10}, "sunlight_absorbed_by_an_opaque_piece_percent": 22, "daylight_through_a_10_nm_film_percent": 43, "width_of_hyperbolic_range_eV": 0.0, "absorption_of_a_small_sphere_in_water_um2_per_um3": {"400 to 700 nm": 29, "700 to 1350 nm": 2.3}, "mean_interband_ε2_from_800_to_2500_nm": 26}, "ground_state": {"method": "r²SCAN", "program": "dft", "energy_above_hull_meV_per_atom": 13, "magnetic_order": "none"}, "notes_on_the_results": {"notes": ["The free electrons' plasma energy is 6.81 eV (6.9 across c and 6.5 along c). The mean ε₁ first rises through zero at 7.09 eV, but with an ε₂ of 2.0 that is too damped to count as a plasmon. With such a loss a zero counts only if its width is under a fifth of its energy, and this one's width is 5.56 eV. The lowest zero that is sharp, or has little loss, is the plasmon at 12.21 eV. By axis, the lowest plasmons are: none under 8 eV (a zero at 7.05 eV is too damped) across c and 7.13 eV along c.", "The mean ε₂ of the transitions between bands is already over 1 at 0.3 eV, the lowest energy that is looked at, so no onset is given. A clear window, in which it stays under 1 just above the plasmon, is looked for only where the plasmon lies under 5 eV.", "At 633 nm, by axis, ε is −11 + 8.5i across c and −13 + 6.0i along c. Depending on the polarisation, it reflects 71% across c and 81% along c, a contrast of 10 points.", "The absorption of a small sphere of it in water has no strong, clear peak between 0.5 and 5 eV, but rises to 118 μm² per μm³ by 5 eV. The sphere's plasmon needs ε₁ near −3.5 and a small ε₂.", "From 7.05 eV to 7.12 eV, ε₁ is negative for one polarisation and positive for another. But to count as hyperbolic it has to be larger in size than ε₂ in both, and no such range is 0.05 eV wide. Within that stretch it comes nearest at 7.10 eV, where ε is 0.03 + 2.1i across c and −0.03 + 1.9i along c."]}, "run_times": {"this_property": ["r²SCAN single point with independent-particle optics (10 atoms, 392 k-points, 143 bands, k·p interpolation between the k-points): 1.9 min on 4 vCPUs (AMD EPYC)."]}}